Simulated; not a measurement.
{"formula": "HfP2O7", "space_group": "Pa-3", "property": "Seebeck coefficient against doping and temperature", "of": {"carriers": "electrons"}, "method": {"name": "Boltzmann equation at a constant relaxation time, on r²SCAN's bands with spin–orbit coupling", "program": "The DFT code and BoltzTraP2 26.3.1", "known_error": "In our only tests with gaps over 1 eV in r²SCAN, on three oxides and TiCoSb, whose gaps reach 2.2 eV, it fell short of all 14 measured coefficients, typically by a third. Our checks add no k-points between the lines that a note describes, so a value can occasionally be off by several times what they show, above all where many bands cross near an edge, as in a supercell."}, "notes": ["Each mass is that of one parabolic band with as many electrons and the same conductivity or Seebeck coefficient.", "While one sign of carrier conducts, the coefficient depends on how the relaxation time changes with energy, and not on its length. The second set of values has scattering in proportion to the density of states, which in doped crystals missed measurements by more, nearly always falling short, and sometimes had the wrong sign.", "The highest power factor is sought among the dopings of 10¹⁷ to 10²¹ per cm³ that give the coefficient the carriers' own sign, and leave the Fermi level within 0.5 eV of the gap.", "Doping only moves the Fermi level in the static crystal's bands, which is crude at 10²¹ per cm³. Phonon drag and polarons are left out, and whether the crystal can be so doped or so heated isn't calculated.", "The remaining notes are on the crystal's structure and ground state.", "The gap in r²SCAN is typically 20 to 30% too narrow, by our tests."], "caution": "The crystal's structure or ground state is in some doubt; see the notes after the results.", "structure": {"cell": {"a": 8.427}, "sites": [["Hf", "4a", 0, 0, 0], ["P", "8c", 0.3922, 0.3922, 0.3922], ["O", "4b", 0.5, 0.5, 0.5], ["O", "24d", 0.0572, 0.7228, 0.4205]], "relaxed_in": "r²SCAN", "starting_structure": "a calculated one from the Materials Cloud three-dimensional crystals database, as copied in the data set Massive Atomic Diversity"}, "values": {"net_doping_per_cm3": [1e+18, 1e+19, 1e+20, 1e+21], "seebeck_coefficient_microvolt_per_K": {"300 K": [-584, -388, -205, -66], "600 K": [-682, -484, -289, -111], "900 K": [-729, -531, -334, -143]}, "seebeck_coefficient_with_scattering_by_density_of_states_microvolt_per_K": {"300 K": [-489, -295, -131, -18], "600 K": [-605, -407, -216, -50], "900 K": [-665, -467, -270, -85]}, "conductivity_over_relaxation_time_1e18_per_ohm_m_s": {"300 K": [0.024, 0.24, 2.3, 18], "600 K": [0.019, 0.18, 1.8, 14], "900 K": [0.013, 0.13, 1.3, 10]}, "fermi_level_above_the_conduction_band_bottom_eV": {"300 K": [-0.1, -0.04, 0.03, 0.15], "600 K": [-0.28, -0.16, -0.03, 0.12], "900 K": [-0.48, -0.31, -0.12, 0.08]}, "conductivity_mass_in_electron_masses": {"300 K": [1.2, 1.2, 1.2, 1.6], "600 K": [1.5, 1.5, 1.6, 2.0], "900 K": [2.1, 2.1, 2.2, 2.7]}, "seebeck_mass_in_electron_masses": {"300 K": [2.0, 2.0, 2.2, 2.2], "600 K": [2.2, 2.2, 2.2, 2.0], "900 K": [2.1, 2.1, 2.1, 1.9]}, "highest_power_factor_over_relaxation_time_1e10_W_per_m_K2_s": {"300 K": 11, "600 K": 21, "900 K": 23}, "doping_at_that_power_factor_per_cm3": {"300 K": 3e+20, "600 K": 4e+20, "900 K": 6e+20}, "seebeck_coefficient_at_that_power_factor_microvolt_per_K": {"300 K": -139, "600 K": -173, "900 K": -189}, "gap_of_these_bands_eV": 5.96}, "ground_state": {"method": "r²SCAN", "program": "dft", "energy_above_hull_meV_per_atom": 18, "magnetic_order": "none"}, "notes_on_the_results": {"notes": ["The bands have a gap of 5.96 eV, against a gap of 6.02 eV without spin–orbit coupling.", "Within 0.3 eV of their bottom, the conduction bands have minima at Γ (one valley) and at Γ (one valley, shared by 2 bands, 0.03 eV higher).", "The sums count the calculated bands' states within 1.2 eV of the band edges, with BoltzTraP2's limit on the Fermi function's argument (fd._FD_XMAX) set to 60. For the second set, our script finds the mean squared velocity at each energy in bins of 0.005 meV, on up to eight randomly shifted k-meshes.", "BoltzTraP2 interpolated the bands from 126 k-points that symmetry leaves distinct, and misses further points near the edges by about 1 meV. The crystal's lattice planes lie up to 8.4 Å apart, so each k-point near a band edge was put on a line of 20 across the zone, at right angles to those planes. As a check, the sums were repeated with lines of half as many, with other random shifts. That changes the given tables of Seebeck coefficients and conductivities by 1% or less, with a coefficient's size taken as at least 86 μV/K and at most 500.", "The remaining notes are on the crystal's structure and ground state.", "The crystal lies 18 meV per atom above another structure of this formula, one from the Materials Project in space group P2_1/c."]}, "run_times": {"this_property": ["r²SCAN+SOC single point with band energies, 2 runs (40 atoms, 3×3×3 k-mesh): 47 s (bands at 11 k-points) and 58 s (bands at 42 k-points) on 16 vCPUs.", "r²SCAN+SOC single point with band energies (40 atoms, 3×3×3 k-mesh, bands at 111 k-points): 6.3 min on 16 vCPUs (Intel Xeon).", "BoltzTraP2, band interpolation and Boltzmann transport, 2 runs (40 atoms, 33 bands): 28 s (56 irreducible k-points) and 32 s (126 irreducible k-points) on 4 vCPUs (AMD EPYC).", "BoltzTraP2, band interpolation and search for valleys (40 atoms, 33 bands, 21 irreducible k-points): 2 s on 4 vCPUs (Intel Xeon).", "Together these used 2.2 vCPU-hours."]}}